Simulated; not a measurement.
{"formula": "NiNb2O6", "space_group": "Pbcn", "property": "effective masses", "method": {"name": "r²SCAN+U without spin–orbit coupling or phonons, as the bare bands' conductivity masses, averaged over each edge's carriers at 300 K", "program": "The DFT code and BoltzTraP2 26.3.1"}, "notes": ["A carrier's mass is the harmonic mean over directions.", "The distance to the next band is the least at one k-point, among the states within 0.1 eV of the edge.", "A density-of-states mass is that of one band with both spins which would hold as many carriers.", "The moments are held in their order, which a real crystal may have lost at 300 K. Another order, even of nearly the same energy, can halve or double a heavy mass.", "These masses can depend strongly on the U, and with the same U two codes differed by a quarter in one of our tests. Real carriers in such a crystal may hop as small polarons, which are left out.", "Coordinates of k are in the reciprocal axes of the conventional cell.", "The remaining notes are on the crystal's structure and ground state.", "In our tests on oxides of divalent Mn or Ni, the gap in r²SCAN with a U was mostly too narrow, by up to 1.8 eV.", "r²SCAN+U can choose the wrong magnetic order, or give one to a crystal that really has none."], "caution": "Some of these results are doubtful; see the notes after them.", "structure": {"cell": {"a": 14.083, "b": 5.701, "c": 5.021}, "sites": [["Ni", "4c", 0, 0.1545, 0.25], ["Nb", "8d", 0.1588, 0.3174, 0.7456], ["O", "8d", 0.0787, 0.1156, 0.9108], ["O", "8d", 0.0945, 0.3929, 0.4213], ["O", "8d", 0.2442, 0.3763, 0.0751]], "relaxed_in": "r²SCAN+U (U = 2.4 eV on Ni)", "starting_structure": "a measured one from the Crystallography Open Database"}, "values": {"electron_mass_mₑ": 2.6, "electron_masses_by_direction_mₑ": {"along a": 1.8, "along b": 3.3, "along c": 3.5}, "electron_density_of_states_mass_mₑ": 2.3, "effective_density_of_conduction_states_at_300_K_per_cm3": 8.7e+19, "conduction_bottom_at": "near k = (0, 0, 0.17)", "distance_to_the_next_conduction_band_of_its_spin_eV": 0.0, "distance_to_the_conduction_bottom_of_the_other_spin_eV": 0.37, "hole_mass_mₑ": 3.6, "hole_masses_by_direction_mₑ": {"along c": 1.6, "along a": 7.6, "along b": 12}, "hole_density_of_states_mass_mₑ": 6.4, "effective_density_of_valence_states_at_300_K_per_cm3": 4.1e+20, "valence_top_at": "near k = (0, 0.2, 0.28)", "distance_to_the_next_valence_band_of_its_spin_eV": 0.0, "distance_to_the_valence_top_of_the_other_spin_eV": 0.3}, "ground_state": {"method": "r²SCAN+U", "program": "dft", "energy_above_hull_meV_per_atom": 0, "magnetic_order": "ferromagnetic", "kind_of_order_is_decided_in_this_method": false}, "notes_on_the_results": {"notes": ["The remaining notes are on the crystal's structure and ground state.", "The magnetic order is undecided, since the lowest states are too close to rank with confidence.", "The gap depends on the order: in r²SCAN+U and on the same k-points, another state, with opposed spins and no net moment, has a gap that is 0.15 eV wider."], "on_the_method": {"known_error": "We have no test on magnets or on bands as narrow as its holes', whose masses depend strongly on the functional and the U, and whose real carriers often hop as small polarons."}}, "run_times": {"this_property": ["r²SCAN+U single point with band energies, 9 runs (36 atoms, 100 k-points, spin-polarised): from 59 s (bands at 1 k-point) to 7.3 min (bands at 193 k-points) on 16 vCPUs, summing to 32 min.", "BoltzTraP2, band interpolation and Boltzmann transport (36 atoms, 22 bands, 562 irreducible k-points): 20 s on 4 vCPUs (Intel Xeon).", "Together these used 8.6 vCPU-hours."]}}